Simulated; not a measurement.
{"formula": "FeCu5", "space_group": "C2/m", "property": "plasma frequency and Fermi velocity", "method": {"name": "r²SCAN", "program": "The DFT code and BoltzTraP2 26.3.1", "known_error": "In our tests on 28 metals, its plasma frequencies missed the measured ones by 13% in the median and were mostly too high, most of all in the magnets Fe and FeSn, at 1.7 and 2.6 times the measured."}, "notes": ["BoltzTraP2 interpolated the bands from 3371 irreducible k-points. The sums over the Fermi surface are at 300 K, without spin–orbit coupling. The plasma frequency is Drude's, unscreened. All electrons are taken to have one mean free path λ, which isn't calculated. Correlations that make electrons heavier are left out.", "These are the figures of the magnetic order that is given, and can change much with that order.", "The remaining notes are on the crystal's structure and ground state.", "r²SCAN puts the magnetic metals Cr, Fe and Co too low in energy beside many of their compounds, so one that has been made can seem unstable, most of all where that element is among its competing phases.", "r²SCAN can give a metal moments that are too large, or that the real one lacks, and can choose the wrong order."], "structure": {"cell": {"a": 11.142, "b": 2.511, "c": 5.109, "beta": 103.18}, "sites": [["Fe", "2a", 0, 0, 0], ["Cu", "2c", 0, 0, 0.5], ["Cu", "4i", 0.3321, 0, 0.1673], ["Cu", "4i", 0.3336, 0, 0.6644]], "relaxed_in": "r²SCAN", "starting_structure": "a calculated one from the Alexandria database"}, "values": {"plasma_frequency_eV": 4.35, "rms_fermi_velocity_1e5_m_per_s": 4.19, "resistivity_times_mean_free_path_1e-16_ohm_m2": 11.8, "lowest_plasma_frequency_eV": 3.46, "highest_plasma_frequency_eV": 5.26, "resistivity_times_mean_free_path_along_best_axis_1e-16_ohm_m2": 7.38, "resistivity_times_mean_free_path_along_worst_axis_1e-16_ohm_m2": 19.3}, "ground_state": {"method": "r²SCAN", "program": "dft", "energy_above_hull_meV_per_atom": 85, "magnetic_order": "antiferromagnetic"}, "notes_on_the_results": {"notes": ["The plasma frequency is 5.26 eV along b, 4.12 at 18° from c and 3.46 at 18° from the normal to the bc plane, with a root mean square of 4.35. On their own k-mesh, these sums have 0.48 states per eV and atom at the Fermi level.", "The resistivity times λ is 7.38 × 10⁻¹⁶ Ω m² along b, 14.7 at 12° from c and 19.3 at 12° from the normal to the bc plane, with a harmonic mean of 11.8."]}, "run_times": {"this_property": ["r²SCAN single point with band energies, 21 runs (12 atoms, 640 k-points, spin-polarised): from 39 s (bands at 148 k-points) to 2.3 min (bands at 252 k-points) on 16 vCPUs, summing to 22 min.", "BoltzTraP2, band interpolation and Boltzmann transport, 3 runs (12 atoms, 20 bands): from 7 s (148 irreducible k-points) to 13 s (1,009 irreducible k-points) on 4 vCPUs (Intel Xeon), summing to 27 s.", "BoltzTraP2, band interpolation and Boltzmann transport (12 atoms, 20 bands, 3,371 irreducible k-points): 39 s on 32 vCPUs (Intel Xeon).", "Together these used 6.3 vCPU-hours."]}}